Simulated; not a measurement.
{"material": "amorphous Hf₀.₉Ti₀.₁O₂ on monolayer WSe₂", "family": "amorphous insulators on monolayer channels", "design": {"channel": "WSe2", "host": "Hf", "guest": "Ti", "share": 0.1, "nitrogen": 0}, "what": "one periodic stack of amorphous Hf₀.₉Ti₀.₁O₂ and monolayer WSe₂, with two interfaces", "formula": "Hf36Ti4W12H8O84Se24", "method": "A stack is periodic, with one perfect trigonal prismatic sheet of 12 formula units between the two faces of a film of the insulator. The film was melted and quenched alone by the learned potential PET-MAD, with every mass set to 25 u, and four hydrogens on each face, which extra anions balance (two H₂O in an oxide). Restraints kept it within 21 Å, the anions apart, and each hydrogen on an anion near its face. That potential, with D3's dispersion, laid the sheet on the film and set the stack's height. Then r²SCAN+rVV10 relaxed its atoms for up to about eight steps at Γ, and r²SCAN at one other k-point lined up the sheet and the film's middle by the potentials at their atoms. The insulator's edges are medians over 6 cells of the glass alone, which PET-MAD quenched and r²SCAN relaxed. They are from PBE0 with 1/ε∞ of exact exchange, in one snapshot of PET-MAD's zero-point and 300 K vibrations. The sheet is cut from the 2H crystal, as r²SCAN+rVV10 relaxes that. Its edges are the free sheet's in HSE06, each moved as spin–orbit coupling moves r²SCAN's. The code is our DFT code, but for the crystal, the spin–orbit shifts and the glass's ε∞, which are VASP's.", "check_against_measurements": {"summary": "This method failed its check, against 20 barriers for holes by photoemission on MoS₂ and WS₂ of one or more layers. A change of insulator was 1.31 eV off (root mean square), where 0.5 was allowed and predicting no change gives 1.28. The values were 1.0 eV off, and the worst, one each of TiO₂ and ZnO, 2.5 eV. Three changes of channel on silica were 0.95 eV off, against 0.57. Six conduction edges by internal photoemission were from 0.4 eV too low to 1.4 eV too high. These figures are from before hydrogen was tethered to the anions in the melt. The channel's gap, which the barrier for electrons subtracts, is unchecked, as are the density, the permittivity and the bonds.", "properties": {}}, "caveats": ["The barriers rest on the dipoles of the film's faces, which the potential and the assumed amount of hydrogen set, and the standard errors leave that out. The potential feels no long-range field, and nothing keeps a film unpolarised. So a stack's barriers are for the film's middle, between faces whose own can differ by 2 eV. An insulator that is grown on a sheet may meet it quite differently, and its screening of the sheet's gap isn't included.", "A stack has a gap if r²SCAN gives it over 0.3 eV at its one k-point. The others are averaged in, and the mean is unsound if they are the majority.", "By our own rule, a cell is partly crystallised if its cations' strongest Bragg peak is over half a perfect crystal's. Glassy ones have 0.15 to 0.4 of it, and some lie between.", "The hybrid's gaps of these glasses can miss those of real films by about 2 eV either way. Silica's is 9.9 eV against a measured 8.9 (Afanas'ev and Stesmans, 2000).", "The quick quench leaves defects in some films, such as molecules of water, or silicon with under four anions."], "this_stack": {"electron_barrier_ev": 1.159, "hole_barrier_ev": 2.9, "r2scan_gap_at_one_k_point_ev": 1.864}, "mean_of_all_stacks": {"electron_barrier_ev": 1.17, "hole_barrier_ev": 2.893, "percent_with_a_gap": 100.0}, "partly_crystallised": false, "strongest_bragg_peak_of_the_cations": 0.26, "closest_pair_across_without_hydrogen": {"atoms": "Se–O", "angstrom": 3.03}, "hydrogens_on_no_anion": 0, "oxygens_with_two_or_more_hydrogens": 0, "quench_ps": 14.4, "structure_from_learned_potential": {"lattice_angstrom": [[11.424, 0.0, 0.0], [-5.712, 9.894, 0.0], [0.0, 0.0, 24.871]], "sites_fractional": [["W", 0.1682, 0.6685, 0.065], ["Se", 0.8352, 0.3354, 0.9978], ["Se", 0.8355, 0.3356, 0.132], ["W", 0.3357, 0.0027, 0.0649], ["Se", 0.0024, 0.6683, 0.9977], ["Se", 0.0015, 0.6689, 0.1317], ["W", 0.1692, 0.1694, 0.0644], ["Se", 0.8365, 0.8357, 0.9987], ["Se", 0.837, 0.8371, 0.1298], ["W", 0.3341, 0.5012, 0.065], ["Se", 0.0027, 0.1698, 0.9973], ["Se", 0.0025, 0.1694, 0.1314], ["W", 0.5013, 0.8351, 0.0649], ["Se", 0.1687, 0.5024, 0.9978], ["Se", 0.1681, 0.5019, 0.132], ["W", 0.5022, 0.3357, 0.0647], ["Se", 0.1703, 0.0031, 0.9975], ["Se", 0.1691, 0.0032, 0.1316], ["W", 0.6675, 0.6676, 0.0647], ["Se", 0.336, 0.336, 0.9976], ["Se", 0.3352, 0.3352, 0.1317], ["W", 0.8363, 0.0044, 0.0643], ["Se", 0.5004, 0.6677, 0.9985], ["Se", 0.5013, 0.6682, 0.1314], ["W", 0.6689, 0.1693, 0.065], ["Se", 0.3352, 0.8353, 0.9981], ["Se", 0.3352, 0.8356, 0.1319], ["W", 0.8351, 0.5019, 0.0647], ["Se", 0.5025, 0.169, 0.998], ["Se", 0.5023, 0.1695, 0.1319], ["W", 0.0048, 0.8362, 0.0644], ["Se", 0.6687, 0.5023, 0.9977], ["Se", 0.6685, 0.5024, 0.1316], ["W", 0.002, 0.3358, 0.0647], ["Se", 0.6679, 0.002, 0.998], ["Se", 0.6691, 0.002, 0.1315], ["O", 0.6051, 0.3615, 0.5599], ["O", 0.0832, 0.2107, 0.3435], ["O", 0.5668, 0.4962, 0.6354], ["Hf", 0.1775, 0.3944, 0.6204], ["O", 0.2275, 0.4921, 0.7741], ["Hf", 0.7866, 0.5551, 0.7691], ["O", 0.2684, 0.4244, 0.4155], ["O", 0.7633, 0.0871, 0.3896], ["O", 0.29, 0.1931, 0.3321], ["Hf", 0.7079, 0.6792, 0.6658], ["O", 0.1802, 0.1555, 0.4532], ["O", 0.3006, 0.4428, 0.5531], ["O", 0.587, 0.3066, 0.3097], ["O", 0.3442, 0.1719, 0.5569], ["O", 0.382, 0.9273, 0.5952], ["O", 0.2265, 0.9892, 0.6648], ["Hf", 0.8383, 0.747, 0.4083], ["O", 0.4103, 0.4732, 0.2728], ["Hf", 0.6378, 0.1542, 0.4337], ["Hf", 0.5216, 0.8474, 0.3898], ["Hf", 0.1799, 0.3261, 0.4868], ["Hf", 0.3029, 0.3762, 0.3364], ["Hf", 0.6596, 0.3762, 0.6412], ["O", 0.494, 0.4729, 0.3719], ["Hf", 0.3645, 0.1624, 0.4736], ["O", 0.9639, 0.3067, 0.7662], ["O", 0.0522, 0.2783, 0.5546], ["Hf", 0.8786, 0.2465, 0.6934], ["O", 0.3099, 0.7975, 0.4855], ["O", 0.6241, 0.6022, 0.7415], ["Hf", 0.4342, 0.1312, 0.3336], ["Hf", 0.8293, 0.0422, 0.4595], ["O", 0.2167, 0.9584, 0.4959], ["O", 0.5859, 0.5776, 0.5287], ["O", 0.0858, 0.0886, 0.744], ["Hf", 0.2048, 0.851, 0.4288], ["O", 0.6177, 0.073, 0.7769], ["O", 0.4834, 0.2484, 0.6801], ["O", 0.5884, 0.9029, 0.5914], ["O", 0.3128, 0.7834, 0.381], ["O", 0.4232, 0.6735, 0.4357], ["Hf", 0.5131, 0.5604, 0.4502], ["O", 0.1112, 0.7406, 0.571], ["O", 0.9481, 0.5483, 0.7877], ["Hf", 0.2821, 0.1773, 0.6962], ["O", 0.0898, 0.6513, 0.4435], ["O", 0.8343, 0.9847, 0.5367], ["O", 0.7951, 0.5426, 0.6851], ["O", 0.2548, 0.5352, 0.3301], ["O", 0.8374, 0.6616, 0.5934], ["O", 0.6672, 0.7545, 0.4237], ["Hf", 0.2343, 0.9723, 0.58], ["O", 0.0335, 0.4429, 0.3835], ["Hf", 0.9874, 0.6022, 0.6294], ["O", 0.6826, 0.531, 0.4446], ["O", 0.2951, 0.0432, 0.3996], ["O", 0.9168, 0.9622, 0.4116], ["O", 0.7752, 0.1871, 0.4955], ["Hf", 0.4346, 0.3841, 0.5708], ["O", 0.3022, 0.5669, 0.6693], ["O", 0.4793, 0.5292, 0.8229], ["O", 0.879, 0.7411, 0.4894], ["O", 0.1281, 0.2414, 0.8486], ["O", 0.1516, 0.4975, 0.4863], ["O", 0.3986, 0.3571, 0.4849], ["O", 0.3697, 0.0152, 0.2719], ["Hf", 0.2266, 0.5861, 0.4091], ["O", 0.5279, 0.2548, 0.4162], ["Ti", 0.9278, 0.492, 0.424], ["O", 0.6549, 0.7906, 0.8934], ["O", 0.2913, 0.3, 0.6335], ["O", 0.0899, 0.8672, 0.7751], ["Hf", 0.5796, 0.6346, 0.2965], ["O", 0.7311, 0.6382, 0.3376], ["Hf", 0.6659, 0.4359, 0.3697], ["Hf", 0.1231, 0.2765, 0.7726], ["O", 0.9867, 0.4532, 0.6803], ["Hf", 0.4173, 0.5548, 0.7404], ["O", 0.8318, 0.4252, 0.5966], ["Hf", 0.2454, 0.8865, 0.7317], ["Hf", 0.9331, 0.2481, 0.3598], ["O", 0.497, 0.7429, 0.782], ["O", 0.7697, 0.9025, 0.7793], ["Hf", 0.7455, 0.5379, 0.5239], ["Ti", 0.7626, 0.0018, 0.6088], ["O", 0.0508, 0.8569, 0.3866], ["Hf", 0.5604, 0.2005, 0.7512], ["O", 0.4296, 0.8861, 0.7032], ["Hf", 0.8956, 0.8498, 0.5569], ["O", 0.8671, 0.4611, 0.4955], ["O", 0.8765, 0.5838, 0.3833], ["O", 0.5497, 0.7793, 0.3224], ["O", 0.3492, 0.6971, 0.5649], ["O", 0.2437, 0.7378, 0.7824], ["O", 0.084, 0.5098, 0.586], ["Hf", 0.6529, 0.7258, 0.8216], ["Hf", 0.617, 0.9208, 0.7419], ["O", 0.6459, 0.3728, 0.7891], ["O", 0.8708, 0.2596, 0.2885], ["Hf", 0.1185, 0.0653, 0.3836], ["O", 0.8856, 0.7926, 0.7075], ["Hf", 0.904, 0.3275, 0.5465], ["Ti", 0.9546, 0.8985, 0.7633], ["O", 0.3556, 0.0864, 0.7568], ["O", 0.6081, 0.9466, 0.4642], ["O", 0.5576, 0.7399, 0.6796], ["O", 0.7078, 0.2637, 0.6926], ["O", 0.8258, 0.1895, 0.6071], ["O", 0.787, 0.853, 0.6218], ["O", 0.6811, 0.7064, 0.23], ["Ti", 0.1892, 0.6472, 0.5318], ["Hf", 0.4148, 0.7676, 0.6412], ["O", 0.7748, 0.3291, 0.3951], ["Hf", 0.0924, 0.5488, 0.7483], ["O", 0.7609, 0.0321, 0.6848], ["O", 0.8249, 0.7178, 0.8151], ["O", 0.3188, 0.3432, 0.7418], ["O", 0.4917, 0.0849, 0.4943], ["O", 0.1269, 0.7048, 0.689], ["O", 0.5191, 0.0286, 0.3742], ["O", 0.0629, 0.2648, 0.6772], ["O", 0.064, 0.9776, 0.5835], ["Hf", 0.4741, 0.9144, 0.5275], ["O", 0.9924, 0.2246, 0.4469], ["H", 0.349, 0.9811, 0.236], ["H", 0.2795, 0.5934, 0.2994], ["H", 0.7778, 0.7583, 0.2289], ["H", 0.7948, 0.2686, 0.2778], ["H", 0.7248, 0.8261, 0.9203], ["H", 0.3272, 0.7395, 0.7917], ["H", 0.0842, 0.2427, 0.8813], ["H", 0.4096, 0.4974, 0.8499]]}, "structure_after_r2scan": {"lattice_angstrom": [[11.424, 0.0, 0.0], [-5.712, 9.894, 0.0], [0.0, 0.0, 24.871]], "sites_fractional": [["W", 0.1765, 0.6644, 0.0643], ["Se", 0.8434, 0.3316, 0.9972], ["Se", 0.8432, 0.3316, 0.1315], ["W", 0.344, 0.9987, 0.0642], ["Se", 0.0104, 0.6642, 0.9968], ["Se", 0.01, 0.665, 0.1313], ["W", 0.1773, 0.1647, 0.0641], ["Se", 0.8442, 0.831, 0.9969], ["Se", 0.8456, 0.8325, 0.13], ["W", 0.3425, 0.4972, 0.0646], ["Se", 0.011, 0.1657, 0.9969], ["Se", 0.0104, 0.1647, 0.1313], ["W", 0.5097, 0.8304, 0.0644], ["Se", 0.1766, 0.4979, 0.9972], ["Se", 0.1763, 0.4978, 0.1318], ["W", 0.5104, 0.3316, 0.0644], ["Se", 0.178, 0.9987, 0.9967], ["Se", 0.1772, 0.9982, 0.1313], ["W", 0.6763, 0.6645, 0.0642], ["Se", 0.3438, 0.3317, 0.9971], ["Se", 0.3434, 0.3308, 0.1317], ["W", 0.8443, 0.9987, 0.0638], ["Se", 0.5081, 0.6626, 0.9975], ["Se", 0.5093, 0.6638, 0.1314], ["W", 0.6767, 0.165, 0.0643], ["Se", 0.3434, 0.8312, 0.9972], ["Se", 0.3436, 0.8315, 0.1314], ["W", 0.8432, 0.4983, 0.0642], ["Se", 0.5104, 0.1652, 0.9971], ["Se", 0.5105, 0.1652, 0.1316], ["W", 0.0118, 0.8318, 0.0637], ["Se", 0.6766, 0.4983, 0.9969], ["Se", 0.6767, 0.4986, 0.1315], ["W", 0.0101, 0.3316, 0.0644], ["Se", 0.6764, 0.9982, 0.9975], ["Se", 0.6773, 0.9978, 0.1313], ["O", 0.6018, 0.362, 0.56], ["O", 0.0825, 0.2133, 0.3452], ["O", 0.5636, 0.4963, 0.636], ["Hf", 0.175, 0.3939, 0.6204], ["O", 0.2245, 0.4916, 0.7738], ["Hf", 0.7829, 0.5561, 0.7691], ["O", 0.2636, 0.4248, 0.4162], ["O", 0.7585, 0.0861, 0.39], ["O", 0.2887, 0.1956, 0.3326], ["Hf", 0.7052, 0.6801, 0.6656], ["O", 0.1777, 0.1556, 0.4535], ["O", 0.2984, 0.444, 0.5531], ["O", 0.5842, 0.3118, 0.3106], ["O", 0.341, 0.1726, 0.5572], ["O", 0.3783, 0.9275, 0.5953], ["O", 0.224, 0.9901, 0.6648], ["Hf", 0.8395, 0.7506, 0.4091], ["O", 0.4089, 0.4746, 0.274], ["Hf", 0.635, 0.1561, 0.4344], ["Hf", 0.5186, 0.852, 0.3887], ["Hf", 0.1767, 0.3262, 0.4865], ["Hf", 0.302, 0.3786, 0.3372], ["Hf", 0.657, 0.3761, 0.6413], ["O", 0.4927, 0.4769, 0.3735], ["Hf", 0.363, 0.1648, 0.4738], ["O", 0.96, 0.3057, 0.7663], ["O", 0.0504, 0.279, 0.5548], ["Hf", 0.8755, 0.2467, 0.6938], ["O", 0.3067, 0.7951, 0.4854], ["O", 0.6226, 0.6041, 0.7416], ["Hf", 0.4329, 0.1354, 0.3336], ["Hf", 0.8219, 0.0361, 0.4587], ["O", 0.216, 0.9589, 0.4962], ["O", 0.5862, 0.5803, 0.5302], ["O", 0.0829, 0.0883, 0.7437], ["Hf", 0.204, 0.8531, 0.4285], ["O", 0.6164, 0.0737, 0.7761], ["O", 0.4808, 0.2485, 0.6803], ["O", 0.5863, 0.9059, 0.5912], ["O", 0.3117, 0.7866, 0.3809], ["O", 0.4238, 0.6757, 0.434], ["Hf", 0.5152, 0.5657, 0.4519], ["O", 0.108, 0.74, 0.5711], ["O", 0.9454, 0.55, 0.7863], ["Hf", 0.2795, 0.1777, 0.697], ["O", 0.0884, 0.6529, 0.4417], ["O", 0.8323, 0.9849, 0.5364], ["O", 0.7918, 0.542, 0.6853], ["O", 0.2541, 0.5383, 0.3307], ["O", 0.8342, 0.6622, 0.5942], ["O", 0.6725, 0.7617, 0.4293], ["Hf", 0.2322, 0.9744, 0.5799], ["O", 0.0323, 0.4429, 0.3838], ["Hf", 0.9842, 0.6017, 0.6298], ["O", 0.6806, 0.5312, 0.446], ["O", 0.2944, 0.0457, 0.3999], ["O", 0.9155, 0.9649, 0.4099], ["O", 0.7709, 0.186, 0.4961], ["Hf", 0.4321, 0.3849, 0.5713], ["O", 0.2999, 0.5677, 0.6697], ["O", 0.4792, 0.5321, 0.8239], ["O", 0.8798, 0.7413, 0.4902], ["O", 0.123, 0.2391, 0.8476], ["O", 0.1474, 0.4977, 0.4867], ["O", 0.3976, 0.3595, 0.4851], ["O", 0.367, 0.0168, 0.2729], ["Hf", 0.2259, 0.5885, 0.4093], ["O", 0.5258, 0.2572, 0.4168], ["Ti", 0.9265, 0.4934, 0.4234], ["O", 0.655, 0.8051, 0.8913], ["O", 0.2887, 0.3004, 0.6339], ["O", 0.0874, 0.8663, 0.7756], ["Hf", 0.5786, 0.6365, 0.2967], ["O", 0.728, 0.6431, 0.3404], ["Hf", 0.6638, 0.4389, 0.3706], ["Hf", 0.1201, 0.2769, 0.7725], ["O", 0.9825, 0.4529, 0.6803], ["Hf", 0.4147, 0.5541, 0.7408], ["O", 0.8287, 0.4268, 0.5956], ["Hf", 0.243, 0.8875, 0.7314], ["Hf", 0.931, 0.248, 0.3612], ["O", 0.4945, 0.743, 0.7812], ["O", 0.7663, 0.902, 0.7786], ["Hf", 0.7452, 0.5382, 0.5245], ["Ti", 0.761, 0.0039, 0.6083], ["O", 0.0499, 0.8588, 0.3878], ["Hf", 0.558, 0.2007, 0.7508], ["O", 0.426, 0.8867, 0.7032], ["Hf", 0.892, 0.8494, 0.5573], ["O", 0.8667, 0.4624, 0.4952], ["O", 0.8741, 0.5851, 0.3831], ["O", 0.5506, 0.7817, 0.3232], ["O", 0.347, 0.6983, 0.5654], ["O", 0.2409, 0.7377, 0.7824], ["O", 0.0813, 0.5096, 0.5865], ["Hf", 0.6514, 0.7289, 0.8227], ["Hf", 0.6149, 0.9204, 0.7414], ["O", 0.6431, 0.3726, 0.7887], ["O", 0.8747, 0.2596, 0.2895], ["Hf", 0.1179, 0.0675, 0.3833], ["O", 0.8838, 0.7919, 0.7073], ["Hf", 0.9019, 0.3275, 0.5459], ["Ti", 0.9528, 0.898, 0.7634], ["O", 0.3527, 0.0864, 0.7568], ["O", 0.6025, 0.9468, 0.4641], ["O", 0.5565, 0.7422, 0.6791], ["O", 0.7052, 0.2636, 0.6923], ["O", 0.8269, 0.1924, 0.6075], ["O", 0.7835, 0.8537, 0.6218], ["O", 0.6826, 0.7065, 0.2313], ["Ti", 0.1862, 0.6476, 0.5325], ["Hf", 0.4131, 0.769, 0.6412], ["O", 0.7728, 0.3301, 0.3959], ["Hf", 0.0899, 0.5492, 0.748], ["O", 0.7581, 0.0329, 0.6843], ["O", 0.8216, 0.7177, 0.8154], ["O", 0.3173, 0.3431, 0.7424], ["O", 0.488, 0.0852, 0.4948], ["O", 0.1241, 0.7057, 0.6889], ["O", 0.5174, 0.033, 0.3741], ["O", 0.0618, 0.2671, 0.6785], ["O", 0.0599, 0.9754, 0.5844], ["Hf", 0.4704, 0.9146, 0.5274], ["O", 0.9862, 0.2219, 0.4479], ["H", 0.3608, 0.9675, 0.241], ["H", 0.2789, 0.5963, 0.2998], ["H", 0.7788, 0.7569, 0.2268], ["H", 0.8122, 0.2653, 0.2656], ["H", 0.6642, 0.8766, 0.9145], ["H", 0.3238, 0.739, 0.7925], ["H", 0.0873, 0.2268, 0.8833], ["H", 0.4116, 0.4957, 0.8517]]}, "definitions": "The barrier for holes is the channel's valence edge less the insulator's, and that for electrons is the insulator's conduction edge less the channel's. By our own rule, the glass's valence edge passes over one filled level for every 20 anions, which in oxides usually puts it 0.2 to 0.7 eV under the highest, and with nitrogen can put it further. Its conduction edge passes over up to as many empty levels that are spread over fewer than ten atoms.", "run_times": ["r²SCAN and HSE06 on the channel in our DFT code, 2 runs (3 to 12 atoms): 24 to 45 s each on 16 vCPUs (AMD EPYC, Intel Xeon).", "melt, quench and vibrations of the glass with PET-MAD, 6 runs (99 atoms): 1,401 to 1,451 s each on 4 vCPUs (AMD EPYC).", "r²SCAN relaxation of the glass in our DFT code, 6 runs (99 atoms): 182 to 562 s each on 16 vCPUs (AMD EPYC).", "levels of the glass in our DFT code, once with HSE06 and twice with dielectric-dependent PBE0, 6 runs (99 atoms): 435 to 839 s each on 16 vCPUs (AMD EPYC, Intel Xeon).", "melt and quench of the film with PET-MAD, 16 runs (132 atoms): 1,565 to 3,953 s each on 4 vCPUs (AMD EPYC).", "relaxation of the sheet on the film with PET-MAD and D3, 16 runs (168 atoms): 408 to 950 s each on 4 vCPUs (AMD EPYC).", "r²SCAN+rVV10 relaxation of the stack in our DFT code, 16 runs (168 atoms): 95 to 374 s each on 16 vCPUs (AMD EPYC, Intel Xeon)."]}